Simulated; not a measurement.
{"formula": "TbAl3(BO3)4", "space_group": "R32", "property": "phonon spectrum", "method": {"name": "harmonic phonons by finite displacements in r²SCAN", "program": "Our DFT code for the forces and phonopy 4.13 for the interpolation, with our own scripts for the force constants and sums", "known_error": "In our tests of r²SCAN on insulators without moments, the highest optical frequency at Γ, without any longitudinal shift, was typically 1.3% from the measured one (91 crystals) and the entropy at 298 K 1.2% (62), with nine in ten within about 6 and 4%, but one soft polar mode was 30% too low."}, "notes": ["The force constants are from frozen waves at 4 distinct wavevectors, on a superlattice that is at least 11 Å across.", "The LO–TO splitting is from Born charges and ε∞ found by perturbation theory in our DFT code with r²SCAN.", "The optical frequencies at Γ are without the shift of the longitudinal modes.", "The sums over the modes are given whether or not the crystal survives to each temperature, and leave out anharmonicity and thermal expansion.", "The sums also lack the part of the 4f electrons that are held in the core.", "An instability between the calculated wavevectors could be missed, as could a weak one to a uniform strain.", "The Debye temperature is that of a Debye spectrum with the same mean frequency, and can lie far from the usual one, which rests on the sound waves.", "The dispersion's lines are in the reciprocal axes of the conventional cell, and run from Γ up to the wave that doubles the primitive cell. A point with * is interpolated, which is least sure for the lowest branches, and can make a real mode imaginary. At ζ = 0 the longitudinal modes have their shift for that direction.", "Wavevectors q are in the reciprocal axes of the conventional cell. After ≡ comes the shortest equivalent one.", "Our tests of these vibrations against measurement had no crystal with a partly filled 4f shell in the core.", "The remaining notes are on the crystal's structure and ground state.", "Tb is calculated as trivalent, with its 4f electrons held in the core, so their moment and levels are left out. Its PAW file is pslibrary's, regenerated with an added f projector that was set by agreement with VASP.", "Tb's filled 4f level can really lie above the anions' bands, and narrow the gap greatly.", "The gap in r²SCAN is usually too narrow, unless a real 4f level lies inside it."], "values": {"has_imaginary_modes": false, "highest_frequency_cm-1": 1469, "optical_frequencies_at_gamma_cm-1": [66, 105, 105, 219, 227, 227, 247, 259, 259, 261, 294, 304, 304, 329, 338, 338, 376, 376, 383, 390, 403, 403, 421, 421, 455, 481, 481, 488, 492, 492, 532, 532, 558, 613, 613, 665, 674, 675, 675, 681, 705, 705, 758, 758, 772, 968, 995, 995, 1023, 1256, 1256, 1292, 1292, 1302, 1337, 1353, 1353], "highest_longitudinal_frequency_at_gamma_cm-1": 1469, "frequencies_at_zone_boundary_cm-1": {"q = (1/2, 0, 1/2)": [63, 82, 132, 165, 169, 176, 210, 222, 241, 254, 268, 271, 290, 302, 304, 323, 323, 332, 343, 351, 365, 387, 390, 402, 407, 420, 424, 456, 470, 484, 489, 496, 505, 514, 523, 547, 617, 635, 652, 664, 680, 690, 700, 708, 741, 741, 764, 801, 970, 1003, 1013, 1016, 1256, 1260, 1286, 1305, 1318, 1349, 1364, 1400], "q = (0, 1/2, 1) ≡ (1/2, 1/2, 0)": [66, 102, 117, 137, 200, 202, 218, 238, 254, 267, 280, 284, 288, 304, 305, 323, 335, 341, 355, 366, 368, 376, 391, 407, 415, 425, 433, 440, 457, 476, 477, 489, 490, 504, 514, 537, 632, 635, 648, 671, 682, 684, 701, 708, 716, 750, 776, 784, 985, 1006, 1007, 1024, 1228, 1245, 1271, 1309, 1337, 1346, 1363, 1464], "q = (0, 0, 3/2) ≡ (0, 1, 1/2)": [103, 114, 114, 191, 191, 204, 204, 212, 277, 277, 277, 286, 288, 288, 317, 317, 356, 359, 359, 368, 375, 375, 382, 409, 409, 414, 435, 438, 438, 455, 486, 486, 499, 532, 537, 537, 627, 627, 655, 672, 672, 689, 714, 714, 725, 725, 772, 777, 980, 1016, 1016, 1026, 1225, 1225, 1240, 1302, 1302, 1406, 1417, 1417]}, "dispersion_cm-1": {"(ζ, 0, 0)": {"ζ = 0": [0, 0, 0, 66, 105, 119, 219, 227, 227, 247, 259, 260, 261, 294, 304, 304, 329, 338, 344, 376, 383, 386, 390, 403, 406, 421, 423, 455, 481, 481, 488, 492, 528, 532, 558, 604, 613, 630, 665, 674, 675, 675, 681, 705, 711, 758, 768, 772, 968, 995, 997, 1023, 1256, 1283, 1292, 1302, 1315, 1337, 1353, 1469], "ζ = 3/4*": [93, 106, 109, 124, 191, 207, 218, 236, 240, 257, 279, 285, 292, 303, 318, 333, 335, 344, 347, 359, 368, 382, 386, 401, 419, 430, 435, 444, 455, 472, 473, 475, 500, 511, 529, 547, 610, 632, 640, 671, 684, 693, 702, 711, 720, 752, 763, 797, 977, 1007, 1014, 1022, 1230, 1245, 1261, 1308, 1318, 1353, 1390, 1454], "ζ = 3/2": [66, 102, 117, 137, 200, 202, 218, 238, 254, 267, 280, 284, 288, 304, 305, 323, 335, 341, 355, 366, 368, 376, 391, 407, 415, 425, 433, 440, 457, 476, 477, 489, 490, 504, 514, 537, 632, 635, 648, 671, 682, 684, 701, 708, 716, 750, 776, 784, 985, 1006, 1007, 1024, 1228, 1245, 1271, 1309, 1337, 1346, 1363, 1464]}, "(ζ, ζ, 0)": {"ζ = 0": [0, 0, 0, 66, 105, 119, 219, 227, 227, 247, 259, 260, 261, 294, 304, 304, 329, 338, 344, 376, 383, 386, 390, 403, 406, 421, 423, 455, 481, 481, 488, 492, 528, 532, 558, 604, 613, 630, 665, 674, 675, 675, 681, 705, 711, 758, 768, 772, 968, 995, 997, 1023, 1256, 1283, 1292, 1302, 1315, 1337, 1353, 1469], "ζ = 1/3*": [59, 92, 107, 125, 169, 195, 225, 247, 252, 256, 269, 278, 282, 304, 307, 322, 326, 344, 348, 357, 370, 386, 395, 396, 410, 420, 440, 441, 459, 463, 476, 492, 508, 510, 537, 555, 628, 634, 653, 671, 681, 682, 693, 709, 715, 752, 773, 781, 977, 1003, 1013, 1019, 1240, 1249, 1276, 1308, 1337, 1339, 1360, 1465], "ζ = 1/2": [66, 102, 117, 137, 200, 202, 218, 238, 254, 267, 280, 284, 288, 304, 305, 323, 335, 341, 355, 366, 368, 376, 391, 407, 415, 425, 433, 440, 457, 476, 477, 489, 490, 504, 514, 537, 632, 635, 648, 671, 682, 684, 701, 708, 716, 750, 776, 784, 985, 1006, 1007, 1024, 1228, 1245, 1271, 1309, 1337, 1346, 1363, 1464]}, "(0, 0, ζ)": {"ζ = 0": [0, 0, 0, 86, 105, 105, 219, 227, 227, 247, 259, 259, 261, 304, 304, 310, 332, 338, 338, 376, 376, 390, 403, 403, 416, 421, 421, 472, 481, 481, 492, 492, 516, 532, 532, 558, 613, 613, 666, 674, 675, 675, 705, 705, 747, 758, 758, 858, 968, 995, 995, 1023, 1256, 1256, 1292, 1292, 1302, 1338, 1353, 1353], "ζ = 3/4*": [100, 110, 116, 118, 181, 202, 225, 242, 254, 256, 258, 275, 277, 303, 310, 314, 323, 340, 346, 356, 364, 385, 389, 412, 416, 429, 447, 449, 465, 475, 481, 494, 496, 499, 521, 536, 595, 633, 634, 674, 681, 701, 706, 713, 728, 754, 759, 825, 975, 1001, 1009, 1023, 1232, 1249, 1269, 1308, 1319, 1338, 1387, 1427], "ζ = 3/2": [103, 114, 114, 191, 191, 204, 204, 212, 277, 277, 277, 286, 288, 288, 317, 317, 356, 359, 359, 368, 375, 375, 382, 409, 409, 414, 435, 438, 438, 455, 486, 486, 499, 532, 537, 537, 627, 627, 655, 672, 672, 689, 714, 714, 725, 725, 772, 777, 980, 1016, 1016, 1026, 1225, 1225, 1240, 1302, 1302, 1406, 1417, 1417]}}, "density_of_states": {"bin_width_cm-1": 100, "percent_of_modes": [3, 6, 14, 16, 15, 6, 10, 9, 0, 2, 5, 0, 5, 7, 2]}, "mean_frequency_cm-1": 585, "mean_frequency_by_element_cm-1": {"Tb": 127, "Al": 420, "B": 918, "O": 553}, "debye_temperature_of_the_mean_frequency_K": 1122, "widest_gap_cm-1": 196, "branch_groups": [{"branches": 48, "range_cm-1": [0, 858], "kinetic_energy_percent": {"O": 62, "Al": 19, "B": 13}}, {"branches": 1, "range_cm-1": [968, 985], "kinetic_energy_percent": {"O": 97}}, {"branches": 3, "range_cm-1": [995, 1026], "kinetic_energy_percent": {"O": 98}}, {"branches": 8, "range_cm-1": [1222, 1469], "kinetic_energy_percent": {"B": 71, "O": 28}}], "zero_point_energy_meV_per_atom": 108.7, "vibrational_free_energy_meV_per_atom": {"50 K": 109, "100 K": 108, "200 K": 104, "298 K": 94, "600 K": 36, "1000 K": -89}, "vibrational_entropy_J_per_K_mol_atoms": {"50 K": 0.5, "100 K": 2.1, "200 K": 6.9, "298 K": 11.8, "600 K": 24.3, "1000 K": 35.5}, "isochoric_heat_capacity_J_per_K_mol_atoms": {"50 K": 1.1, "100 K": 4.0, "200 K": 10.3, "298 K": 14.5, "600 K": 20.6, "1000 K": 23.1}, "isochoric_specific_heat_at_298_K_J_per_g_K": 0.611, "mean_on_site_force_constant_N_per_m": {"Tb": 224, "Al": 318, "B": 644, "O": 380}, "rms_displacement_along_one_axis_at_298_K_Å": {"Tb": 0.071, "Al": 0.059, "B": 0.063, "O": 0.072}, "rms_displacement_along_one_axis_at_0_K_Å": {"Tb": 0.032, "Al": 0.042, "B": 0.049, "O": 0.052}, "rms_displacement_by_axis_at_298_K_Å": {"Tb": {"c": 0.07, "perpendicular to c": 0.072}, "Al": {"c": 0.061, "perpendicular to c": 0.057}, "B": {"c": 0.071, "perpendicular to c": 0.059}, "O": {"c": 0.08, "perpendicular to c": 0.068}}}, "structure": {"cell": {"a": 9.291, "c": 7.231}, "sites": [["Tb", "3a", 0, 0, 0], ["Al", "9d", 0.5558, 0, 0], ["B", "3b", 0, 0, 0.5], ["B", "9e", 0.4428, 0, 0.5], ["O", "9e", 0.5912, 0, 0.5], ["O", "9e", 0.8512, 0, 0.5], ["O", "18f", 0.0332, 0.2175, 0.1885]], "relaxed_in": "r²SCAN", "starting_structure": "a measured one from the Crystallography Open Database"}, "ground_state": {"method": "r²SCAN", "program": "our DFT code", "energy_above_hull_meV_per_atom": 0, "magnetic_order_without_4f_moments": "none"}, "notes_on_the_results": {"notes": ["The zone's boundary is listed only where a wave doubles the cell. The softest mode there has 76% of its kinetic energy on Tb and 17% on O. Tb moves furthest."]}, "run_times": {"this_property": ["Our DFT code, r²SCAN single point, 27 runs (20 atoms, 4×4×4 k-mesh): 14 to 21 s each on 4 vCPUs (AMD EPYC), summing to 7.8 min.", "Our DFT code, r²SCAN single point, 75 runs (40 atoms, 32 k-points): 8 to 22 s each on 16 vCPUs, summing to 16 min.", "Our DFT code, r²SCAN DFPT permittivity and Born charges with their ground state (20 atoms, 4×4×4 k-mesh): 46 s on 16 vCPUs (AMD EPYC).", "phonopy, phonon spectrum and thermal properties from given force constants (20 atoms): 4 s on 4 vCPUs (AMD EPYC).", "phonopy, phonon density of states from given force constants (20 atoms): 3 s on 4 vCPUs (AMD EPYC).", "phonopy, phonon dispersion from given force constants (20 atoms): 1 s on 4 vCPUs (AMD EPYC).", "Together these used 5.0 vCPU-hours."]}}